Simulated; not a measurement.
{"formula": "Sc6VBi2", "space_group": "P-62m", "property": "magnetic ground state among collinear orders", "method": {"name": "r²SCAN", "program": "dft", "known_error": "On metals of V to Ni other than oxides and halides in our tests, it told rightly whether a magnet has a net moment or is an antiferromagnet in 82 of 96, made strong magnets' net moments 14% too large on average, and gave moments to 13 of 22 that have no magnetic order."}, "notes": ["The moments are spins alone, and a site's is that within a sphere whose radius is about 0.4 of its atom's shortest bond.", "A label such as Sc1 counts that element's sites, in the structure's order.", "The values with spin–orbit coupling rest on a further run, with no atom moved and the spins started along c. All the others leave it out.", "The polarisation is averaged over about 0.1 eV.", "Moments that are too large can reverse the polarisation's sign, as they do in iron.", "In our tests r²SCAN made most magnetic metals' net moments too large, a few by over half. A weak moment can be several times too large, and even a large one may not be real."], "caution": "Some of these results are doubtful; see the notes after them.", "structure": {"cell": {"a": 7.791, "c": 4.088}, "sites": [["Sc", "3f", 0.3969, 0, 0], ["Sc", "3g", 0.7618, 0, 0.5], ["V", "1a", 0, 0, 0], ["Bi", "2d", "1/3", "2/3", 0.5]], "relaxed_in": "r²SCAN", "starting_structure": "a calculated one from the Alexandria database"}, "values": {"magnetic_order": "ferrimagnetic", "kind_of_order_is_decided_in_this_method": true, "net_moment_μB_per_formula_unit": 0.04, "magnetisation_T": 0.002, "site_moments_μB": {"Sc1": 0.31, "Sc2": 0.16, "V": -2.12}, "spin_polarisation_at_fermi_level_percent": 71, "with_spin_orbit": {"sizes_of_spin_moments_μB": {"Sc": {"from": 0.15, "to": 0.31}, "V": 2.12}, "net_spin_moment_μB_per_formula_unit": 0.05}, "without_it_on_the_same_k_points": {"sizes_of_spin_moments_μB": {"Sc": {"from": 0.15, "to": 0.3}, "V": 2.12}, "net_spin_moment_μB_per_formula_unit": 0.07}, "list_of_orders": [{"order": "parallel spins on V", "energy_meV_per_magnetic_atom": 0}, {"order": "spins opposed in half of the V–V pairs at 4.09 Å and none at 7.79 Å", "energy_meV_per_magnetic_atom": 34}, {"order": "spins opposed in all of the V–V pairs at 4.09 Å and none at 7.79 Å", "energy_meV_per_magnetic_atom": 70}, {"order": "spins opposed in none of the V–V pairs at 4.09 Å and 2/3 at 7.79 Å", "energy_meV_per_magnetic_atom": 74}]}, "ground_state": {"method": "r²SCAN", "program": "dft", "energy_above_hull_meV_per_atom": 14}, "notes_on_the_results": {"notes": ["By their coarse meshes of k-points, the list's energies can be several meV off.", "The sites' moments are largely cancelled by an opposed spin that is spread over the other atoms and between them.", "This is the lowest state found from seven collinear starts. The list's distances and energies, per V, are from rougher runs with fewer k-points, on the structure relaxed from parallel spins. With the two compared states relaxed and with the full k-points, the best other state of short period whose large spins aren't parallel lies 51 meV per V higher. An order that turns over less often, as with two layers up and two down, lies closer to parallel spins, at +18.2 meV per V with the full k-points, but isn't counted as the best other state. The list leaves out further states, from +108 up."]}}